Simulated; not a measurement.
{"formula": "Cu2SnS3", "space_group": "Cmc2_1", "property": "band gap", "method": {"name": "HSE06, without phonons or spin–orbit coupling, but for the values that name the coupling", "program": "dft", "known_error": "In our tests on 80 compounds of Cu or Ag, HSE06 missed the measured gap by 0.35 eV on average, and was usually too narrow."}, "notes": ["The change that spin–orbit coupling makes to the gap is from HSE06 made self-consistent with it.", "The remaining notes are on the crystal's structure and ground state.", "r²SCAN puts Cu's and Ag's filled d levels too high, so such a compound's gap is typically 0.6 to 1.1 eV too narrow, and can close."], "structure": {"cell": {"a": 11.439, "b": 6.619, "c": 6.339}, "sites": [["Cu", "8b", 0.1693, 0.1645, 0], ["Sn", "4a", 0, 0.3158, 0.4817], ["S", "4a", 0, 0.3175, 0.8789], ["S", "8b", 0.1766, 0.1564, 0.3612]], "relaxed_in": "r²SCAN", "starting_structure": "a calculated one from the Alexandria database"}, "values": {"band_gap_eV": 0.7, "gap_type": "direct", "valence_top_at": "Γ", "conduction_bottom_at": "Γ", "least_direct_gap_eV": 0.7, "band_gap_with_spin_orbit_eV": 0.7, "least_direct_gap_with_spin_orbit_eV": 0.7}, "ground_state": {"method": "r²SCAN", "program": "dft", "energy_above_hull_meV_per_atom": 30, "band_gap_eV": 0.0, "band_gap_with_spin_orbit_eV": 0.0, "magnetic_order": "none"}, "notes_on_the_results": {"notes": ["The structure was relaxed as a metal's, since r²SCAN leaves it no gap.", "The remaining notes are on the crystal's structure and ground state.", "Another structure of this formula, a measured one (COD 7246217) in space group Cc, lies 10 meV per atom below the crystal."]}, "run_times": {"this_property": ["HSE06 single point with band energies, 6 runs (12 atoms): from 31 s (60 k-points, bands at 4 k-points) to 53 s (64 k-points, bands at 2 k-points) on 16 vCPUs (AMD EPYC), summing to 4.2 min.", "HSE06 single point, 3 runs (12 atoms): from 42 s (36 k-points) to 96 s (60 k-points) on 16 vCPUs (AMD EPYC), summing to 3.3 min.", "HSE06+SOC single point (12 atoms, 60 k-points): 3.2 min on 16 vCPUs (AMD EPYC).", "HSE06+SOC single point with band energies (12 atoms, 60 k-points, bands at 5 k-points): 4.3 min on 32 vCPUs (AMD EPYC).", "Together these used 5.1 vCPU-hours."]}}